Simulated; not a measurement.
{"formula": "MgIn4Sn4", "space_group": "I4/mmm", "property": "Bader charges", "method": {"name": "r²SCAN, with Bader's analysis of the density", "program": "our DFT code", "known_error": "In our tests on over 100 crystals, our DFT code's and VASP's mean charges of an element differed by 0.01 e in the median, and by about 0.3 e at most, in perchlorates, where our DFT code's match a calculation with all the electrons."}, "notes": ["A Bader charge is not an oxidation state: in a salt it's usually smaller, and in an alloy it also counts how the atoms share the space.", "Our own script averages the atoms' charges, and gives any maximum of the density on a bond between two like atoms of a non-metal or metalloid to those atoms.", "Electrons between the atoms, as in an electride, count as an atom's unless the density has a maximum there.", "The values leave out spin–orbit coupling.", "The remaining notes are on the crystal's structure and ground state.", "r²SCAN puts grey tin, the reference for Sn, about 0.1 eV per atom too far below white tin, the metal (against the real difference in Mehl et al., arXiv:2010.07168). So a metal's formation energy can be about 0.1 eV too high for each Sn atom, as our fit to measured intermetallics also finds, with a wide scatter. That changes its energy above the hull only where elemental Sn is a competing phase."], "structure": {"cell": {"a": 10.344, "c": 4.401}, "sites": [["Mg", "2a", 0, 0, 0], ["In", "8i", 0.3296, 0, 0], ["Sn", "8h", 0.341, 0.341, 0]], "relaxed_in": "r²SCAN", "starting_structure": "a calculated one from the Alexandria database"}, "values": {"mean_charges_e": {"Mg": 1.44, "In": 0.04, "Sn": -0.41}, "mean_basin_volumes_Å3": {"Mg": 8.3, "In": 26.1, "Sn": 30.7}}, "ground_state": {"method": "r²SCAN", "program": "our DFT code", "energy_above_hull_meV_per_atom": 118, "magnetic_order": "none"}, "run_times": {"this_property": ["Our DFT code, r²SCAN single point with Bader charges (9 atoms, 375 k-points): 21 s on 4 vCPUs (AMD EPYC)."]}}